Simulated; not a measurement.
{"property": "formation energy and charge levels of a defect in a 2D semiconductor or insulator", "host": "monolayer PdS₂ (pentagonal)", "formula": "PdS2", "defect": "Cl on a site of S", "symbol": "Cl_S", "series": ["Atoms on a site of S, in monolayer PdS₂, with what is put in changing", "Monolayers with Cl on the site of an anion, with the host changing"], "method": "Plane-wave PAW DFT in our DFT code, on a free-standing monolayer that repeats only in its plane, with no symmetry and no vibrations. r²SCAN+rVV10 made 82 rough relaxations in a cell of 48 sites at one k-point, from different sites, remade bonds, random moves and net spins, and from the lowest neutral shapes among 120 relaxations in the learned potential PET-MAD and in another. r²SCAN+rVV10 relaxed the lowest few at each charge in the main cell of 72 sites at Γ, and HSE06, which has no dispersion here, relaxed the lowest few of those, and each charge's shape at the next. r²SCAN+rVV10 also tried HSE06's lowest. rev-vdW-DF2 relaxed only r²SCAN+rVV10's lowest, or failing that HSE06's. Each of these three functionals has its own lattice, which is held. Forces were brought under 0.025 eV/Å. The charges from −2 to +2 were tried. The screened hybrid is a single point on HSE06's structure. It is r²SCAN with a share of exact exchange that follows the sheet's calculated screening, from 7% at short range to 100% at long range. Spin–orbit coupling is only in the values that name it, which are single points with any moment along the normal. Each listed charge's lowest state in the main cell was tested by our DFT code's search for lower electronic states. A charged cell is corrected to a lone defect by our own form of the dielectric-slab correction (after Komsa and others, Phys. Rev. X 4, 031044), with r²SCAN+rVV10's static polarisabilities and the far atoms' potentials.", "lab_check_and_known_error": "This kind missed its lab check for levels, sites and ionisation energies, and passed it for the type of doping. The levels were measured by tunnelling in Mo and W dichalcogenides on substrates, while these sheets are free, and are themselves uncertain by 0.1 to 0.35 eV. With spin–orbit shifts added, HSE06's one-electron levels missed 21 measured depths by 0.30 eV on average (14% of the gap, against a mark of 10%), mostly by being shallower, and ordered 87% of clearly different pairs rightly. Its charge transition levels missed 12 by 0.29 eV (15%), the screened hybrid's by 0.27 (14%), and both ordered only 55% rightly. HSE06 had the measured type of doping in 24 of 26 cases, and the site, shape or spin in 10 of 14, some of them measured on thicker crystals, and two hosts' ionisation energies missed by 3% on average. Before doubtful measurements were set aside those were 25 of 29, 10 of 15 and, for three hosts, 6%. No formation energy was checked against a measurement. In r²SCAN+rVV10, and mostly in Mo and W dichalcogenides, a cell about twice as large moved formation energies and levels by 0.02 eV on average (under 1% of the mean energy or gap), though a shallow carrier's can move by 0.2. In that functional VASP repeated 49 formation energies to 0.02 eV on average (0.7% of their mean size), and 99 levels to under 0.01 eV (0.3% of the gap). In 59 cases from across this kind, a search with three times the starts found an HSE06 state that was over 0.1 eV lower (4% of a typical gap) at 10 of 195 charges, by up to 0.85 eV, though at none in a Mo or W dichalcogenide.", "definitions": "A defect counts as named while its guests stay near their sites and no other atom leaves its own by most of a bond. Other defects of the same atoms, such as swaps, weren't searched in full. Charge transition levels are thermodynamic, between the lowest shapes and spins found at each charge, and include the weakly screened energy of charging a sheet in vacuum. Of the band gaps, only the screened hybrid's and G₀W₀'s have that energy too, so a level just beyond another method's edge (a negative depth) can be inside a free sheet's gap. The screened hybrid's depths can be a few tenths of an eV too large, as its gap is mostly wider than G₀W₀'s and lacks spin–orbit coupling. A substrate or a dielectric would narrow the gap, and make donors and acceptors shallower. A carrier spreads over the cell if its mean weight on the outer half of the atoms is over 60% of that on all. A charge that is only such a carrier isn't counted, and a method that doesn't hold a charge has no value for its levels. A defect that is positive at mid-gap acts as a donor, and one that is negative as an acceptor, while a neutral one may still be a deep trap. There two charges are given where a level lies within 0.1 eV, and a neutral defect's spread carrier counts as given up. The screening length is 2π times the in-plane polarisability. One-electron levels are Kohn–Sham eigenvalues above that method's valence band, aligned by the far atoms with no charge correction. They're among the ten bands on either side of the last filled one, less those that spread over the cell. Without spin or spin–orbit coupling each holds two electrons. HSE06's solid reservoirs have r²SCAN+rVV10's cells, which are scaled to its own minimum unless they hold layers, chains or molecules. In a limit that is rich in one of the host's elements, the monolayer sets the other's, and no further compound is considered. A method in which the monolayer is unstable against its elements has no such limits. Heights count from the bent sheet, and nearest atoms are in Å from the defect's middle, with z along the normal. Moments are Hirshfeld's. A small v is a vacancy.", "notes": ["HSE06 suits metals poorly, so its formation energies that rest on metallic Pd are less sure, though the levels don't rest on that. In HSE06, r²SCAN+rVV10 and rev-vdW-DF2 that metal has a cohesion of about 3.0, 4.4 and 4.0 eV an atom.", "At the charge +2, r²SCAN+rVV10 didn't hold a further hole at the defect.", "In r²SCAN+rVV10 the level to the charge -2 lies well inside the conduction band, and isn't listed.", "In the screened hybrid the charge +1 is stable over less than 0.15 eV, which is within the method's error."], "host_values": {"lattice_constants_Å": {"HSE06": [5.427, 5.524], "r²SCAN+rVV10": [5.407, 5.526], "rev-vdW-DF2": [5.435, 5.551]}, "bonds_in_HSE06_Å": {"S–S": [2.08], "Pd–S": [2.31, 2.32]}, "band_gap_eV": {"HSE06": 2.19, "screened hybrid": 2.76, "r²SCAN+rVV10": 1.44, "rev-vdW-DF2": 1.3, "r²SCAN+rVV10 with spin–orbit coupling": 1.41, "G₀W₀ from r²SCAN, on HSE06's structure": 2.49}, "valence_band_from_the_vacuum_eV": {"HSE06": -6.2, "screened hybrid": -6.53, "r²SCAN+rVV10": -5.75, "rev-vdW-DF2": -5.78, "r²SCAN+rVV10 with spin–orbit coupling": -5.75}, "static_screening_length_in_r²SCAN+rVV10_Å": 24.8, "formation_energy_eV_per_formula_unit": {"HSE06": -1.29, "r²SCAN+rVV10": -0.65, "rev-vdW-DF2": -0.58}}, "formation_energy_when_neutral_eV": {"from Cl₂ gas and α-S": {"HSE06": 0.74, "r²SCAN+rVV10": 0.35, "rev-vdW-DF2": 0.43}, "on the two limits": "They are lower bounds, since a guest's own compounds with the host's elements may form first, which can raise them by several eV.", "S-rich, with Cl from Cl₂ gas": {"HSE06": 0.74, "r²SCAN+rVV10": 0.35, "rev-vdW-DF2": 0.43}, "Pd-rich, with Cl from Cl₂ gas": {"HSE06": 0.1, "r²SCAN+rVV10": 0.03, "rev-vdW-DF2": 0.14}}, "charge_with_the_Fermi_level_at_mid_gap": {"HSE06": "0", "screened hybrid": "0", "r²SCAN+rVV10": "0", "rev-vdW-DF2": "0"}, "charges_stable_within_the_gap": {"HSE06": [0, -1], "screened hybrid": [1, 0, -1]}, "charge_transition_levels": [{"transition": "(+1/0)", "caution": "Some of these results are doubtful; see the notes after them.", "from_the_vacuum_eV": {"HSE06": -6.32, "screened hybrid": -6.42, "r²SCAN+rVV10": -6.35, "rev-vdW-DF2": -6.29, "r²SCAN+rVV10 with spin–orbit coupling": -6.36}, "above_the_valence_band_eV": {"HSE06": -0.12, "screened hybrid": 0.11, "r²SCAN+rVV10": -0.6, "rev-vdW-DF2": -0.51, "r²SCAN+rVV10 with spin–orbit coupling": -0.61}, "below_the_conduction_band_eV": {"HSE06": 2.3, "screened hybrid": 2.65, "r²SCAN+rVV10": 2.04, "rev-vdW-DF2": 1.81, "r²SCAN+rVV10 with spin–orbit coupling": 2.02}, "notes_on_the_results": {"caution": ["At the charge +1 the carrier is lower when spread over the cell in r²SCAN+rVV10, where a higher state that holds it is counted."]}}, {"transition": "(0/-1)", "from_the_vacuum_eV": {"HSE06": -4.42, "screened hybrid": -4.46, "r²SCAN+rVV10": -4.45, "rev-vdW-DF2": -4.63, "r²SCAN+rVV10 with spin–orbit coupling": -4.45}, "above_the_valence_band_eV": {"HSE06": 1.78, "screened hybrid": 2.07, "r²SCAN+rVV10": 1.3, "rev-vdW-DF2": 1.15, "r²SCAN+rVV10 with spin–orbit coupling": 1.29}, "below_the_conduction_band_eV": {"HSE06": 0.41, "screened hybrid": 0.68, "r²SCAN+rVV10": 0.13, "rev-vdW-DF2": 0.15, "r²SCAN+rVV10 with spin–orbit coupling": 0.12}}], "agreement_of_the_methods": "HSE06, r²SCAN+rVV10 and rev-vdW-DF2 agree on the sign of the formation energy from the elements, and span 0.39 eV, or 53% of the largest. HSE06, screened hybrid, r²SCAN+rVV10 and rev-vdW-DF2 agree on its charge at mid-gap. From the vacuum, the 4 functionals' (+1/0) levels span 0.13 eV, or 6% of HSE06's gap. From the vacuum, the 4 functionals' (0/-1) levels span 0.21 eV, or 10% of HSE06's gap.", "states": [{"charge": 1, "method": "HSE06", "net_spin_μB": 0, "structure": "One Cl lies on a site of S, with 1 S at 2.12 Å and 2 Pd at 2.39 Å.", "Bader_charges_e": ["Cl -0.24"], "one_electron_levels_in_the_gap_eV": {"HSE06": ["1.66: empty, 54% on S, 24% on Pd, 22% on Cl", "1.88: empty, 47% on S, 46% on Pd, 7% on Cl", "1.97: empty, 49% on S, 43% on Pd, 9% on Cl"], "r²SCAN+rVV10 with spin–orbit coupling": ["0.61 (×2): empty", "1.15 (×2): empty", "1.23 (×2): empty"]}, "charge_correction_eV": 0.73, "nearest_atoms": ["Cl 0.00 0.00 0.71", "S -1.13 1.25 -0.58", "Pd 2.23 0.62 0.10", "Pd -0.55 -2.22 0.04", "S 1.62 -2.80 0.67", "S 1.67 2.80 0.70", "S 2.75 -1.55 -0.58", "Pd -3.25 0.58 0.03", "S -2.71 -1.60 -0.60", "Pd -0.51 3.36 0.05"]}, {"charge": 0, "method": "HSE06", "net_spin_μB": 1, "structure": "One Cl lies 0.52 Å outwards and 0.16 Å sideways from a site of S, with 2 Pd at 2.37 Å. From it, that site's other neighbours are 1 S at 2.93 Å. The sheet bends by 0.3 Å across the cell.", "largest_moments_μB": ["S 0.72", "Cl 0.10", "Pd 0.08", "Pd 0.06"], "Bader_charges_e": ["Cl -0.43"], "one_electron_levels_in_the_gap_eV": {"HSE06": ["1.62: down, empty, 72% on S, 19% on Pd, 9% on Cl"], "r²SCAN+rVV10 with spin–orbit coupling": ["0.83: empty"]}, "nearest_atoms": ["Cl 0.00 0.00 1.23", "Pd 2.04 0.70 0.24", "Pd -0.63 -2.09 0.33", "S -1.36 1.44 -0.92", "S 1.52 -2.73 0.91", "S 1.39 2.89 0.64", "S -2.73 -1.44 -0.47", "S 2.57 -1.47 -0.38", "Pd -3.37 0.76 -0.05", "Pd -0.74 3.49 -0.17"]}, {"charge": -1, "method": "HSE06", "net_spin_μB": 0, "structure": "One Cl lies 0.75 Å outwards and 0.27 Å sideways from a site of S, with 2 Pd at 2.38 Å. From it, that site's other neighbours are 1 S at 3.35 Å. The sheet bends by 0.4 Å across the cell.", "Bader_charges_e": ["Cl -0.45"], "one_electron_levels_in_the_gap_eV": {"HSE06": ["0.15: filled, 70% on S, 30% on Pd", "0.22: filled, 62% on S, 37% on Pd", "1.06: filled, 77% on S, 20% on Pd"], "r²SCAN+rVV10 with spin–orbit coupling": ["0.10 (×2): filled", "0.16 (×2): filled", "0.91 (×2): filled"]}, "charge_correction_eV": 0.77, "nearest_atoms": ["Cl 0.00 0.00 1.49", "Pd 1.92 0.74 0.30", "Pd -0.69 -2.02 0.46", "S -1.53 1.51 -1.08", "S 1.23 2.91 0.63", "S 1.45 -2.70 1.03", "S -2.75 -1.32 -0.40", "S 2.47 -1.44 -0.28", "Pd -3.48 0.84 -0.04", "Pd -0.85 3.55 -0.24"]}], "lowest_neutral_shapes_of_the_search": [{"method": "r²SCAN+rVV10, roughly, in the small cell", "above_the_lowest_eV": 0.0, "net_spin_μB": 1, "structure": "One Cl lies 0.55 Å outwards and 0.16 Å sideways from a site of S, with 2 Pd at 2.38 Å. From it, that site's other neighbours are 1 S at 2.95 Å. The sheet bends by 0.2 Å across the cell."}, {"method": "r²SCAN+rVV10, roughly, in the small cell", "above_the_lowest_eV": 1.03, "net_spin_μB": 1, "structure": "One Pd lies 0.18 Å inwards and 1.06 Å sideways from a site of S, with 3 S at 2.30, 2.32 and 2.74 Å, 1 Cl at 2.35 Å and 2 Pd at 3.05 and 3.31 Å. One Cl lies 1.38 Å outwards and 0.71 Å sideways from a site of S, with 2 Pd at 2.35 and 2.37 Å. A site of Pd is empty, and around it S–S is 3.23 and 3.27 Å, against 3.19 and 3.37 Å in the perfect sheet. Those two sites are 2.31 Å apart. The sheet bends by 0.3 Å across the cell."}, {"method": "r²SCAN+rVV10, roughly, in the small cell", "above_the_lowest_eV": 1.58, "net_spin_μB": 1, "structure": "One Cl lies 1.39 Å outwards and 0.87 Å sideways from a site of S, with 1 S at 2.08 Å. From it, that site's other neighbours are 2 Pd at 3.55 and 3.59 Å. The sheet bends by 0.2 Å across the cell."}], "run_times": ["r²SCAN+rVV10 single point in our DFT code (48 atoms): 17 s on 4 vCPUs (AMD EPYC).", "r²SCAN+rVV10 rough relaxations of the search, up to eight in turn, in our DFT code, 18 runs (48 atoms): 45 to 2,058 s each on 4 vCPUs (AMD EPYC, Intel Xeon).", "relaxations with a learned potential, and not DFT (48 atoms): 6 s on one shared H100.", "relaxations with the learned potential PET-MAD, and not DFT (48 atoms): 116 s on 16 vCPUs (AMD EPYC).", "r²SCAN+rVV10 single point in our DFT code, 5 runs (72 atoms): 18 to 44 s each on 16 vCPUs (AMD EPYC).", "r²SCAN+rVV10 relaxation in our DFT code, 8 runs (72 atoms): 37 to 324 s each on 16 vCPUs (AMD EPYC, Intel Xeon).", "HSE06 single point in our DFT code (72 atoms): 10 s on one H200.", "HSE06 relaxation in our DFT code, 7 runs (72 atoms): 10 to 13 s each on one H200.", "HSE06 search for a lower electronic state in our DFT code, 3 runs (72 atoms): 21 to 25 s each on one H200.", "r²SCAN+rVV10 search for a lower electronic state in our DFT code, 3 runs (72 atoms): 133 to 194 s each on 16 vCPUs (AMD EPYC, Intel Xeon).", "screened hybrid single point in our DFT code (72 atoms): 20 s on one H100.", "screened hybrid single point with a search for a lower electronic state in our DFT code, 3 runs (72 atoms): 24 to 45 s each on one H200.", "rev-vdW-DF2 single point in our DFT code (72 atoms): 16 s on 16 vCPUs (AMD EPYC).", "rev-vdW-DF2 relaxation with a search for a lower electronic state in our DFT code, 3 runs (72 atoms): 45 to 77 s each on 16 vCPUs (AMD EPYC, Intel Xeon).", "r²SCAN+rVV10 spin–orbit single point in our DFT code (72 atoms): 13 s on one H100.", "r²SCAN+rVV10 spin–orbit single point with a search for a lower electronic state in our DFT code, 3 runs (72 atoms): 11 to 20 s each on one H200."]}